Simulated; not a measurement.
{"series": "TiI3* → TiI2* + I*, on the clean faces of conductors", "what_changes": "the face", "about": "These values are gathered from the members' own records, and the series may have further members that aren't given here. A pair of members is compared in the methods that have both. The methods disagree on it if two put it in opposite orders, each by more than any stated margin, and it's otherwise too close to tell if one is within that margin. Signs are counted likewise. A percentage is null where the mean size is within the margin. Agreement between methods doesn't show that they're right.", "quantities": [{"quantity": "the reaction's energy, in eV", "methods_and_checks": ["Plane-wave PAW DFT. rev-vdW-DF2 made the structures and vibrations, from starts that learned potentials proposed, and r²SCAN+rVV10, optB88-vdW and RPBE are single points on those structures. optB88-vdW is close kin to rev-vdW-DF2, so their agreement shows little, and RPBE has no dispersion, so it binds large fragments too weakly. A star marks what is adsorbed. Each fragment is alone in its cell on a clean face, where a film that grows is crowded and rough. Energies are electronic, with no zero-point energy unless they say so. Against 9 binding energies of H, O and small molecules on Ru, Rh and Ir, derived from measurements, the mean absolute error was 0.33 eV (29% of the mean size) in rev-vdW-DF2, 0.49 (43%) in r²SCAN+rVV10, 0.33 (29%) in optB88-vdW and 0.29 (25%) in RPBE. In rev-vdW-DF2, all of them were too strong. RPBE's error is mostly that of NH₃ and two alkanes, which it binds too weakly or not at all. In rev-vdW-DF2, 7 differences between them of over 0.2 eV (0.61 on average) were 25% off, and 100% had the right sign. So rev-vdW-DF2 missed our pass mark (0.2 eV and 25%, with differences under 50% off and 85% right in sign). Trends between faces are barely tested. No measured case had a halogen, a precursor or a large ligand, or was on Mo or a compound. In all 26 whole reactions that were checked against tabulated enthalpies (of metal halides, carbonyls and RuO₄), all four methods put the way from the gaseous precursor to the film too far uphill, by a mean 1.6 to 1.9 eV a molecule (47% to 57% of the mean size). Their spread doesn't show this error, and how it's shared among the steps is unknown."], "members": [{"member": "Al₃Ti(110)", "rev-vdW-DF2": 0.16, "r²SCAN+rVV10": 0.1, "optB88-vdW": 0.13, "RPBE": 0.01}, {"member": "C49-TiSi₂(021)", "rev-vdW-DF2": -0.39, "r²SCAN+rVV10": -0.5, "optB88-vdW": -0.39, "RPBE": -0.57}, {"member": "C54-TiSi₂(111)", "rev-vdW-DF2": 0.09, "r²SCAN+rVV10": 0.16, "optB88-vdW": 0.04, "RPBE": -0.16}, {"member": "C54-TiSi₂(131)", "rev-vdW-DF2": -0.24, "r²SCAN+rVV10": -0.24, "optB88-vdW": -0.33, "RPBE": -0.48}, {"member": "TiN(100)", "rev-vdW-DF2": 0.44, "r²SCAN+rVV10": 0.45, "optB88-vdW": 0.39, "RPBE": 0.29}, {"member": "TiSi(210)", "rev-vdW-DF2": 0.55, "r²SCAN+rVV10": 0.63, "optB88-vdW": 0.56, "RPBE": 0.46}, {"member": "Ti₅Si₃(0001)", "note": "TiI3* has no spin in r²SCAN+rVV10, which would make the slab a stronger magnet. Its energy includes rev-vdW-DF2's change with spin less the clean slab's, of -0.06 eV. TiI2* has no spin in r²SCAN+rVV10, which would make the slab a stronger magnet. Its energy includes rev-vdW-DF2's change with spin less the clean slab's, of -0.06 eV. I* has no spin in r²SCAN+rVV10, which would make the slab a stronger magnet. Its energy includes rev-vdW-DF2's change with spin less the clean slab's, of -0.03 eV. I* had the program's warning on its electronic state: unconfirmed state.", "rev-vdW-DF2": -0.57, "r²SCAN+rVV10": -0.59, "optB88-vdW": -0.53, "RPBE": -0.5}, {"member": "γ-TiAl(110)", "note": "TiI2* has a moment, but r²SCAN+rVV10 would make the whole slab a magnet. So that method ran without spin, and its energy includes rev-vdW-DF2's change with spin, of -0.02 eV. TiI2* has a moment in RPBE that differs from rev-vdW-DF2's by over 2 μB, so that energy may include the slab's own magnetism.", "rev-vdW-DF2": 0.22, "r²SCAN+rVV10": 0.24, "optB88-vdW": 0.19, "RPBE": 0.03}], "agreement": {"margin": 0.05, "all methods but RPBE": {"on_each_member's_sign": {"agree": 7, "disagree": 0, "too_close_to_tell": 1}, "on_each_pair's_order": {"agree": 27, "disagree": 1}}, "all methods": {"on_each_member's_sign": {"agree": 5, "disagree": 1, "too_close_to_tell": 2}, "on_each_pair's_order": {"agree": 24, "disagree": 2, "too_close_to_tell": 2}}, "r²SCAN+rVV10 against rev-vdW-DF2": {"on_each_member's_sign": {"agree": 8, "disagree": 0}, "on_each_pair's_order": {"agree": 27, "disagree": 1}, "mean_difference": -0.00125, "mean_absolute_difference_as_percent_of_the_mean_size": 13.9, "mean_absolute_difference_in_changes_between_members_as_percent_of_their_mean_size": 15.7}, "optB88-vdW against rev-vdW-DF2": {"on_each_member's_sign": {"agree": 7, "disagree": 0, "too_close_to_tell": 1}, "on_each_pair's_order": {"agree": 28, "disagree": 0}, "mean_difference": -0.025, "mean_absolute_difference_as_percent_of_the_mean_size": 11.3, "mean_absolute_difference_in_changes_between_members_as_percent_of_their_mean_size": 10.1}, "RPBE against rev-vdW-DF2": {"on_each_member's_sign": {"agree": 5, "disagree": 1, "too_close_to_tell": 2}, "on_each_pair's_order": {"agree": 25, "disagree": 1, "too_close_to_tell": 2}, "mean_difference": -0.147, "mean_absolute_difference_as_percent_of_the_mean_size": 49.6, "mean_absolute_difference_in_changes_between_members_as_percent_of_their_mean_size": 23.4}}}, {"quantity": "the barrier, as the rise from the reactants to the highest of them, the top and the products, in eV", "methods_and_checks": ["Plane-wave PAW DFT. rev-vdW-DF2 made the structures and vibrations, from starts that learned potentials proposed, and r²SCAN+rVV10, optB88-vdW and RPBE are single points on those structures. optB88-vdW is close kin to rev-vdW-DF2, so their agreement shows little, and RPBE has no dispersion, so it binds large fragments too weakly. A star marks what is adsorbed. Each fragment is alone in its cell on a clean face, where a film that grows is crowded and rough. Energies are electronic, with no zero-point energy unless they say so. Against 15 barriers of small molecules on Ru, Rh, Ir and NiAl, derived from measurements (three are those of functionals that match molecular beams, one of them RPBE), the mean absolute error was 0.41 eV (46% of the mean size) in rev-vdW-DF2, 0.50 (55%) in r²SCAN+rVV10, 0.35 (39%) in optB88-vdW and 0.16 (18%) in RPBE. On average rev-vdW-DF2 put the 7 from the gas 0.56 eV (77%) too low, the 5 splittings on the surface 0.29 eV (31%) too low and the 3 recombinations 0.28 eV (22%) too high. In rev-vdW-DF2, 29 differences between them of over 0.2 eV (0.87 on average) were 58% off, and 86% had the right sign. So rev-vdW-DF2 missed our pass mark (0.2 eV and 25%, with differences under 50% off and 85% right in sign). RPBE met it. Trends between faces are barely tested. No measured case had a halogen, a precursor or a large ligand, or was on Mo or a silicide. In all 26 whole reactions that were checked against tabulated enthalpies (of metal halides, carbonyls and RuO₄), all four methods put the way from the gaseous precursor to the film too far uphill, by a mean 1.6 to 1.9 eV a molecule (47% to 57% of the mean size). Their spread doesn't show this error, and how it's shared among the steps is unknown."], "members": [{"member": "Al₃Ti(110)", "rev-vdW-DF2": 0.33, "r²SCAN+rVV10": 0.3, "optB88-vdW": 0.27, "RPBE": 0.21}, {"member": "C49-TiSi₂(021)", "rev-vdW-DF2": 0.24, "r²SCAN+rVV10": 0.29, "optB88-vdW": 0.24, "RPBE": 0.18}, {"member": "C54-TiSi₂(111)", "rev-vdW-DF2": 0.3, "r²SCAN+rVV10": 0.42, "optB88-vdW": 0.26, "RPBE": 0.18}, {"member": "C54-TiSi₂(131)", "rev-vdW-DF2": 0.16, "r²SCAN+rVV10": 0.15, "optB88-vdW": 0.14, "RPBE": 0.1}, {"member": "TiN(100)", "note": "On a rigid slab the saddle has no imaginary mode, so its lowest one is left out of the rates.", "rev-vdW-DF2": 0.61, "r²SCAN+rVV10": 0.6, "optB88-vdW": 0.57, "RPBE": 0.54}, {"member": "TiSi(210)", "rev-vdW-DF2": 0.55, "r²SCAN+rVV10": 0.63, "optB88-vdW": 0.56, "RPBE": 0.46}, {"member": "Ti₅Si₃(0001)", "note": "The saddle's mode hardly changes the reacting Ti–I distance, so it's mainly another motion, such as a turn, a slide or an approach to the slab. TiI3* has no spin in r²SCAN+rVV10, which would make the slab a stronger magnet. Its energy includes rev-vdW-DF2's change with spin less the clean slab's, of -0.06 eV. TiI2* has no spin in r²SCAN+rVV10, which would make the slab a stronger magnet. Its energy includes rev-vdW-DF2's change with spin less the clean slab's, of -0.06 eV. I* has no spin in r²SCAN+rVV10, which would make the slab a stronger magnet. Its energy includes rev-vdW-DF2's change with spin less the clean slab's, of -0.03 eV. I* had the program's warning on its electronic state: unconfirmed state. The top has no spin in r²SCAN+rVV10, which would make the slab a stronger magnet. Its energy includes rev-vdW-DF2's change with spin less the clean slab's, of -0.05 eV.", "rev-vdW-DF2": 0.04, "r²SCAN+rVV10": 0.05, "optB88-vdW": 0.05, "RPBE": 0.08}, {"member": "γ-TiAl(110)", "note": "TiI2* has a moment, but r²SCAN+rVV10 would make the whole slab a magnet. So that method ran without spin, and its energy includes rev-vdW-DF2's change with spin, of -0.02 eV. TiI2* has a moment in RPBE that differs from rev-vdW-DF2's by over 2 μB, so that energy may include the slab's own magnetism. The top has a moment, but r²SCAN+rVV10 would make the whole slab a magnet. So that method ran without spin, and its energy includes rev-vdW-DF2's change with spin, of -0.03 eV. The top has a moment in RPBE that differs from rev-vdW-DF2's by over 2 μB, so that energy may include the slab's own magnetism.", "rev-vdW-DF2": 0.32, "r²SCAN+rVV10": 0.35, "optB88-vdW": 0.27, "RPBE": 0.13}], "agreement": {"margin": 0.05, "all methods but RPBE": {"on_each_member's_sign": {"agree": 7, "disagree": 0, "too_close_to_tell": 1}, "on_each_pair's_order": {"agree": 21, "disagree": 0, "too_close_to_tell": 7}}, "all methods": {"on_each_member's_sign": {"agree": 7, "disagree": 0, "too_close_to_tell": 1}, "on_each_pair's_order": {"agree": 18, "disagree": 0, "too_close_to_tell": 10}}, "r²SCAN+rVV10 against rev-vdW-DF2": {"on_each_member's_sign": {"agree": 7, "disagree": 0, "too_close_to_tell": 1}, "on_each_pair's_order": {"agree": 23, "disagree": 0, "too_close_to_tell": 5}, "mean_difference": 0.03, "mean_absolute_difference_as_percent_of_the_mean_size": 13.3, "mean_absolute_difference_in_changes_between_members_as_percent_of_their_mean_size": 27.3}, "optB88-vdW against rev-vdW-DF2": {"on_each_member's_sign": {"agree": 7, "disagree": 0, "too_close_to_tell": 1}, "on_each_pair's_order": {"agree": 21, "disagree": 0, "too_close_to_tell": 7}, "mean_difference": -0.0237, "mean_absolute_difference_as_percent_of_the_mean_size": 9.0, "mean_absolute_difference_in_changes_between_members_as_percent_of_their_mean_size": 14.9}, "RPBE against rev-vdW-DF2": {"on_each_member's_sign": {"agree": 7, "disagree": 0, "too_close_to_tell": 1}, "on_each_pair's_order": {"agree": 19, "disagree": 0, "too_close_to_tell": 9}, "mean_difference": -0.0838, "mean_absolute_difference_as_percent_of_the_mean_size": 29.4, "mean_absolute_difference_in_changes_between_members_as_percent_of_their_mean_size": 33.9}}}]}